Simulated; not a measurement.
{"series": "A metal's adatom takes a ligand from the terrace and desorbs (the metal and its face: W on W(110); the element that it takes: Cl; its other ligands, which are O atoms: 2; the atoms of that element on the cell's terrace: 6)", "what_changes": "the atoms of that element that it already has", "about": "These values are gathered from the members' own records, and the series may have further members that aren't given here. A pair of members is compared in the methods that have both. The methods disagree on it if two put it in opposite orders, each by more than any stated margin, and it's otherwise too close to tell if one is within that margin. Signs are counted likewise. A percentage is null where the mean size is within the margin. Agreement between methods doesn't show that they're right.", "quantities": [{"quantity": "the barrier to the ligand's uptake, from the lowest earlier minimum, in eV", "methods_and_checks": ["Plane-wave PAW DFT on slabs in the DFT code, with no zero-point terms. A learned potential proposed the structures, r²SCAN+rVV10 converged them, and any other method is a single point on those. This sort of step hasn't been checked against measurements. In a related check of 14 measured bonds of H, O, Cl and I atoms to metals, r²SCAN+rVV10 overbound by a mean 12% (28% in the four with a halogen), where RPBE erred by 5%. RPBE has no dispersion term, so can put a state that dispersion binds, as it does a large adsorbed molecule, far too high. The methods' agreement is therefore also counted without it. Each member's path starts from just one arrangement. So a difference of several tenths of an eV, or as much as a barrier itself, may only reflect the side from which the ligand comes, or a missed path."], "members": [{"member": "0", "note": "Its own record lists a doubt. Its path ends 0.48 eV above the lowest adsorbed product found. ", "r²SCAN+rVV10": 0.73, "rev-vdW-DF2": 0.8, "RPBE": 0.83}, {"member": "1", "note": "It counts from a form of the surface 0.11 eV below the prepared one. Its path ends 0.25 eV above the lowest adsorbed product found.", "r²SCAN+rVV10": 0.3, "rev-vdW-DF2": 0.27, "RPBE": 0.17}], "agreement": {"margin": 0.03, "all methods but RPBE": {"on_each_member's_sign": {"agree": 2, "disagree": 0}, "on_each_pair's_order": {"agree": 1, "disagree": 0}}, "all methods": {"on_each_member's_sign": {"agree": 2, "disagree": 0}, "on_each_pair's_order": {"agree": 1, "disagree": 0}}, "rev-vdW-DF2 against r²SCAN+rVV10": {"on_each_member's_sign": {"agree": 2, "disagree": 0}, "on_each_pair's_order": {"agree": 1, "disagree": 0}, "mean_difference": 0.02, "mean_absolute_difference_as_percent_of_the_mean_size": 9.7, "mean_absolute_difference_in_changes_between_members_as_percent_of_their_mean_size": 23.3}, "RPBE against r²SCAN+rVV10": {"on_each_member's_sign": {"agree": 2, "disagree": 0}, "on_each_pair's_order": {"agree": 1, "disagree": 0}, "mean_difference": -0.015, "mean_absolute_difference_as_percent_of_the_mean_size": 22.3, "mean_absolute_difference_in_changes_between_members_as_percent_of_their_mean_size": 53.5}}}, {"quantity": "the reaction energy of the ligand's uptake, to the lowest adsorbed product found, in eV", "methods_and_checks": ["Plane-wave PAW DFT on slabs in the DFT code, with no zero-point terms. A learned potential proposed the structures, r²SCAN+rVV10 converged them, and any other method is a single point on those. This sort of step hasn't been checked against measurements. In a related check of 14 measured bonds of H, O, Cl and I atoms to metals, r²SCAN+rVV10 overbound by a mean 12% (28% in the four with a halogen), where RPBE erred by 5%. RPBE has no dispersion term, so can put a state that dispersion binds, as it does a large adsorbed molecule, far too high. The methods' agreement is therefore also counted without it."], "members": [{"member": "0", "note": "Its own record lists a doubt.", "r²SCAN+rVV10": -0.42, "rev-vdW-DF2": -0.29, "RPBE": -0.6}, {"member": "1", "note": "It counts from a form of the surface 0.11 eV below the prepared one.", "r²SCAN+rVV10": -0.07, "rev-vdW-DF2": -0.12, "RPBE": -0.16}], "agreement": {"margin": 0.03, "all methods but RPBE": {"on_each_member's_sign": {"agree": 2, "disagree": 0}, "on_each_pair's_order": {"agree": 1, "disagree": 0}}, "all methods": {"on_each_member's_sign": {"agree": 2, "disagree": 0}, "on_each_pair's_order": {"agree": 1, "disagree": 0}}, "rev-vdW-DF2 against r²SCAN+rVV10": {"on_each_member's_sign": {"agree": 2, "disagree": 0}, "on_each_pair's_order": {"agree": 1, "disagree": 0}, "mean_difference": 0.04, "mean_absolute_difference_as_percent_of_the_mean_size": 36.7, "mean_absolute_difference_in_changes_between_members_as_percent_of_their_mean_size": 51.4}, "RPBE against r²SCAN+rVV10": {"on_each_member's_sign": {"agree": 2, "disagree": 0}, "on_each_pair's_order": {"agree": 1, "disagree": 0}, "mean_difference": -0.135, "mean_absolute_difference_as_percent_of_the_mean_size": 55.1, "mean_absolute_difference_in_changes_between_members_as_percent_of_their_mean_size": 25.7}}}, {"quantity": "the desorption energy of the lowest adsorbed product found, in eV", "methods_and_checks": ["Plane-wave PAW DFT on slabs in the DFT code, with no zero-point terms. A learned potential proposed the structures, r²SCAN+rVV10 converged them, and any other method is a single point on those. This sort of step hasn't been checked against measurements. In a related check of 14 measured bonds of H, O, Cl and I atoms to metals, r²SCAN+rVV10 overbound by a mean 12% (28% in the four with a halogen), where RPBE erred by 5%. RPBE has no dispersion term, so can put a state that dispersion binds, as it does a large adsorbed molecule, far too high. The methods' agreement is therefore also counted without it."], "members": [{"member": "0", "note": "Its own record lists a doubt.", "r²SCAN+rVV10": 5.79, "rev-vdW-DF2": 5.38, "RPBE": 3.92}, {"member": "1", "r²SCAN+rVV10": 4.73, "rev-vdW-DF2": 4.24, "RPBE": 2.37}], "agreement": {"margin": 0.03, "all methods but RPBE": {"on_each_member's_sign": {"agree": 2, "disagree": 0}, "on_each_pair's_order": {"agree": 1, "disagree": 0}}, "all methods": {"on_each_member's_sign": {"agree": 2, "disagree": 0}, "on_each_pair's_order": {"agree": 1, "disagree": 0}}, "rev-vdW-DF2 against r²SCAN+rVV10": {"on_each_member's_sign": {"agree": 2, "disagree": 0}, "on_each_pair's_order": {"agree": 1, "disagree": 0}, "mean_difference": -0.45, "mean_absolute_difference_as_percent_of_the_mean_size": 8.6, "mean_absolute_difference_in_changes_between_members_as_percent_of_their_mean_size": 7.5}, "RPBE against r²SCAN+rVV10": {"on_each_member's_sign": {"agree": 2, "disagree": 0}, "on_each_pair's_order": {"agree": 1, "disagree": 0}, "mean_difference": -2.12, "mean_absolute_difference_as_percent_of_the_mean_size": 40.2, "mean_absolute_difference_in_changes_between_members_as_percent_of_their_mean_size": 46.2}}}, {"quantity": "the reaction energy, to the product in the gas, in eV", "methods_and_checks": ["Plane-wave PAW DFT on slabs in the DFT code, with no zero-point terms. A learned potential proposed the structures, r²SCAN+rVV10 converged them, and any other method is a single point on those. This sort of step hasn't been checked against measurements. In a related check of 14 measured bonds of H, O, Cl and I atoms to metals, r²SCAN+rVV10 overbound by a mean 12% (28% in the four with a halogen), where RPBE erred by 5%. RPBE has no dispersion term, so can put a state that dispersion binds, as it does a large adsorbed molecule, far too high. The methods' agreement is therefore also counted without it."], "members": [{"member": "0", "note": "Its own record lists a doubt.", "r²SCAN+rVV10": 5.37, "rev-vdW-DF2": 5.08, "RPBE": 3.32}, {"member": "1", "note": "It counts from a form of the surface 0.11 eV below the prepared one.", "r²SCAN+rVV10": 4.66, "rev-vdW-DF2": 4.13, "RPBE": 2.21}], "agreement": {"margin": 0.03, "all methods but RPBE": {"on_each_member's_sign": {"agree": 2, "disagree": 0}, "on_each_pair's_order": {"agree": 1, "disagree": 0}}, "all methods": {"on_each_member's_sign": {"agree": 2, "disagree": 0}, "on_each_pair's_order": {"agree": 1, "disagree": 0}}, "rev-vdW-DF2 against r²SCAN+rVV10": {"on_each_member's_sign": {"agree": 2, "disagree": 0}, "on_each_pair's_order": {"agree": 1, "disagree": 0}, "mean_difference": -0.41, "mean_absolute_difference_as_percent_of_the_mean_size": 8.2, "mean_absolute_difference_in_changes_between_members_as_percent_of_their_mean_size": 33.8}, "RPBE against r²SCAN+rVV10": {"on_each_member's_sign": {"agree": 2, "disagree": 0}, "on_each_pair's_order": {"agree": 1, "disagree": 0}, "mean_difference": -2.25, "mean_absolute_difference_as_percent_of_the_mean_size": 44.9, "mean_absolute_difference_in_changes_between_members_as_percent_of_their_mean_size": 56.3}}}]}